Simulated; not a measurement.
{"formula": "Mg7Ir2Au2", "space_group": "P-1", "property": "plasma frequency and Fermi velocity", "method": {"name": "r²SCAN", "program": "The DFT code and BoltzTraP2 26.3.1", "known_error": "In our tests on 28 metals, its plasma frequencies missed the measured ones by 13% in the median and were mostly too high, most of all in the magnets Fe and FeSn, at 1.7 and 2.6 times the measured."}, "notes": ["BoltzTraP2 interpolated the bands from 1514 irreducible k-points. The sums over the Fermi surface are at 300 K, without spin–orbit coupling. The plasma frequency is Drude's, unscreened. All electrons are taken to have one mean free path λ, which isn't calculated. Correlations that make electrons heavier are left out."], "values": {"plasma_frequency_eV": 3.92, "rms_fermi_velocity_1e5_m_per_s": 5.25, "resistivity_times_mean_free_path_1e-16_ohm_m2": 18.4, "lowest_plasma_frequency_eV": 3.67, "highest_plasma_frequency_eV": 4.26, "resistivity_times_mean_free_path_along_best_axis_1e-16_ohm_m2": 15.1, "resistivity_times_mean_free_path_along_worst_axis_1e-16_ohm_m2": 21.5}, "structure": {"cell": {"a": 5.255, "b": 6.282, "c": 6.804, "alpha": 92.54, "beta": 108.94, "gamma": 107.41}, "sites": [["Mg", "1a", 0, 0, 0], ["Mg", "2i", 0.1544, 0.6977, 0.3885], ["Mg", "2i", 0.417, 0.0223, 0.7816], ["Mg", "2i", 0.4822, 0.4644, 0.2072], ["Ir", "2i", 0.1371, 0.6488, 0.9222], ["Au", "2i", 0.2063, 0.1837, 0.4226]], "relaxed_in": "r²SCAN", "starting_structure": "a calculated one from the Alexandria database"}, "ground_state": {"method": "r²SCAN", "program": "dft", "energy_above_hull_meV_per_atom": 62, "magnetic_order": "none"}, "notes_on_the_results": {"notes": ["The plasma frequency is 4.26 eV at 17° from c, 3.80 at 8° from [1−10] and 3.67 at 24° from the normal to the bc plane, with a root mean square of 3.92. On their own k-mesh, these sums have 0.39 states per eV and atom at the Fermi level.", "The resistivity times λ is 15.1 × 10⁻¹⁶ Ω m² at 19° from c, 20.0 at 17° from [1−10] and 21.5 at 15° from the normal to the bc plane, with a harmonic mean of 18.4."]}, "run_times": {"this_property": ["r²SCAN single point with band energies, 6 runs (11 atoms, 240 k-points): from 14 s (bands at 218 k-points) to 27 s (bands at 757 k-points) on 16 vCPUs, summing to 2.0 min.", "BoltzTraP2, band interpolation and Boltzmann transport, 3 runs (11 atoms): from 5 s (5 bands, 218 irreducible k-points) to 15 s (5 bands, 1,514 irreducible k-points) on 4 vCPUs (AMD EPYC), summing to 28 s.", "Together these used 34 vCPU-minutes."]}}